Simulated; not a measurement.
{"formula": "Sr8Ga3", "space_group": "P-1", "property": "relaxed structure and formation energy", "method": {"name": "r²SCAN", "program": "dft", "known_error": "On alloys and other crystals with few anions or none in our tests, it missed measured formation enthalpies by 0.05 eV per atom and volumes by 1.5% on average. Its competing phases and elements may have used any of our builds. Put on one zero, their energies agreed within 0.13 meV per atom in nine of ten, but about one magnetic run in fifty ended in another state."}, "notes": ["A learned potential took the relaxation's first steps, and DFT finished it. No distortion of lower symmetry was looked for, except any that an order of spins or orbitals brings, so the crystal may be unstable against one.", "The hull is built from a list of measured and predicted phases of these elements, in the same method. Most of those were relaxed by a learned potential and then loosely by DFT, which in a few left the potential's cell as it was.", "The states at the Fermi level are averaged over about 0.1 eV.", "A label such as Sr1 counts that element's sites, in the structure's order.", "The formation energy is relative to fcc Sr (ferromagnetic in r²SCAN, unlike the real metal; the moments lower that metal by about 8 meV per Sr atom) and α-Ga.", "Our list of phases has no other structure of this formula, so none was compared."], "caution": "Some of these results are doubtful; see the notes after them.", "values": {"formation_energy_eV_per_atom": -0.248, "energy_above_hull_meV_per_atom": 34, "cohesive_energy_eV_per_atom": 2.33, "band_gap_eV": 0.0, "states_at_fermi_level_per_eV_per_atom": 0.2, "unenhanced_sommerfeld_coefficient_mJ_per_K2_per_mol_of_atoms": 0.46, "density_g_per_cm3": 3.63, "volume_Å3_per_atom": 37.82, "magnetic_order": "antiferromagnetic", "kind_of_order_is_decided_in_this_method": true, "net_moment_μB_per_formula_unit": 0.0, "dimensions_of_bonding": 3, "is_polar": false, "nearest_neighbours_Å": {"Sr–Ga": 3.24}, "neighbours": {"Sr1, Sr2 and Sr7": "4 Ga at 3.24 to 4.02 Å and 8 Sr at 3.69 to 4.20 Å", "Sr3": "3 Ga (1 at 3.38, 1 at 3.41 and 1 at 3.61 Å) and 9 Sr at 3.69 to 4.24 Å", "Sr4": "4 Ga (2 at 3.34 to 3.35 and 2 at 3.76 to 3.95 Å, the nearest two 121° apart) and 7 Sr at 3.79 to 3.97 Å", "Sr5": "4 Ga (1 at 3.41, 2 at 3.65 and 1 at 3.68 Å) and 9 Sr at 3.64 to 4.23 Å", "Sr6": "3 Ga (1 at 3.32, 1 at 3.39 and 1 at 3.62 Å) and 8 Sr at 3.64 to 4.06 Å", "Sr8": "3 Ga (1 at 3.42, 1 at 3.46 and 1 at 3.82 Å) and 10 Sr at 3.76 to 4.24 Å", "Ga1": "8 Sr at 3.31 to 3.43 Å [cube]", "Ga2": "10 Sr at 3.61 to 3.70 Å", "Ga3 and Ga4": "10 Sr at 3.24 to 4.02 Å"}, "lowest_mixture_of_other_formulas": [{"formula": "Sr8Ga7", "space_group": "P2_13", "share_of_atoms": 0.584, "formation_energy_eV_per_atom": -0.481, "structure_is_from": "the Materials Project"}, {"formula": "Sr", "share_of_atoms": 0.416}], "energy_above_that_mixture_meV_per_atom": 34}, "structure": {"cell": {"a": 10.074, "b": 10.035, "c": 10.122, "alpha": 69.76, "beta": 78.86, "gamma": 60.1}, "sites": [["Sr", "2i", 0.0317, 0.0968, 0.6523], ["Sr", "2i", 0.058, 0.617, 0.1126], ["Sr", "2i", 0.1315, 0.6485, 0.698], ["Sr", "2i", 0.2807, 0.0179, 0.1111], ["Sr", "2i", 0.3325, 0.1978, 0.3578], ["Sr", "2i", 0.3382, 0.2169, 0.7086], ["Sr", "2i", 0.3529, 0.7363, 0.8997], ["Sr", "2i", 0.4041, 0.5632, 0.3312], ["Ga", "1a", 0, 0, 0], ["Ga", "1g", 0, 0.5, 0.5], ["Ga", "2i", 0.3363, 0.3419, 0.9731], ["Ga", "2i", 0.3441, 0.8302, 0.5008]], "relaxed_in": "r²SCAN", "before_relaxation": {"source": "a guess, made by putting other elements into a known structure and scaling its cell", "space_group": "P-1", "cell": {"a": 9.951, "b": 10.044, "c": 10.118, "alpha": 69.72, "beta": 79.01, "gamma": 60.31}, "sites": [["Sr", "2i", 0.0211, 0.0989, 0.6483], ["Sr", "2i", 0.0447, 0.6225, 0.1097], ["Sr", "2i", 0.121, 0.6525, 0.7006], ["Sr", "2i", 0.2974, 0.0005, 0.1106], ["Sr", "2i", 0.3309, 0.2015, 0.3497], ["Sr", "2i", 0.3327, 0.2095, 0.7031], ["Sr", "2i", 0.348, 0.7304, 0.8931], ["Sr", "2i", 0.3987, 0.561, 0.3297], ["Ga", "1a", 0, 0, 0], ["Ga", "1g", 0, 0.5, 0.5], ["Ga", "2i", 0.336, 0.34, 0.9734], ["Ga", "2i", 0.3362, 0.8371, 0.4999]]}}, "notes_on_the_results": {"notes": ["DFT often gives a metal weak moments that the real one lacks, so this one's may not be real."]}, "run_times": {"relaxation_and_ground_state": ["The learned potential PET-MAD, first guess at the structure, which DFT may not use (22 atoms): 13 s on 4 vCPUs (AMD EPYC).", "r²SCAN single point, 11 runs: from 10 s (22 atoms, 48 k-points, light settings) to 2.8 min (44 atoms, 32 k-points, spin-polarised, light settings) on 16 vCPUs, summing to 17 min.", "r²SCAN relaxation, 4 runs (spin-polarised): from 4.6 min (22 atoms, 5×5×5 k-mesh, 2 steps) to 8.5 min (44 atoms, 75 k-points, 2 steps) on 16 vCPUs (Intel Xeon), summing to 25 min.", "r²SCAN single point with band energies (44 atoms, 75 k-points, bands at 133 k-points, spin-polarised): 16 min on 16 vCPUs (Intel Xeon).", "Together these used 15 vCPU-hours."]}}